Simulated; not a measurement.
{"formula": "C7H3NO5W", "space_group": "P2_1/c", "property": "relaxed structure and formation energy", "method": {"name": "r²SCAN+rVV10", "program": "dft", "known_error": "On molecular and organic crystals with hydrogen in our tests, none with a Hubbard U, it put 14 formation energies 0.1 eV per atom below their measured enthalpies, and made volumes 5% too small, on average. Its competing phases and elements may have used any of our builds. Put on one zero, their energies agreed within 0.13 meV per atom in nine of ten, but about one magnetic run in fifty ended in another state."}, "notes": ["DFT took every step of the relaxation. No distortion of lower symmetry was looked for, except any that an order of spins or orbitals brings, so the crystal may be unstable against one.", "The values with spin–orbit coupling rest on a further run, with no atom moved. All the others leave it out.", "The hull is built from a list of measured and predicted phases of these elements, in the same method. Most of those were relaxed by a learned potential and then loosely by DFT, which in a few left the potential's cell as it was.", "In our tests the cohesive energies of 22 transition metals missed by 0.4 eV per atom on average, and a compound carries its elements' errors in proportion.", "The cohesive energy is relative to free atoms, and not to free molecules.", "An organic compound can lie far above the hull and still keep, since its bonds change only over high barriers.", "The groups are judged by their atoms' distances, and leave out bonds to metals.", "A label such as C1 counts that element's sites, in the structure's order.", "The formation energy is relative to bcc W, graphite, O₂ molecules, N₂ molecules and H₂ molecules.", "Our list of phases has no other structure of this formula, so none was compared.", "In a crystal of molecules, the gap in r²SCAN+rVV10 was typically 35 to 45% narrower than by G₀W₀ in our tests."], "values": {"formation_energy_eV_per_atom": -0.475, "energy_above_hull_meV_per_atom": 441, "cohesive_energy_eV_per_atom": 5.68, "band_gap_eV": 2.83, "gap_is_direct": true, "least_direct_gap_eV": 2.83, "density_g_per_cm3": 2.62, "volume_Å3_per_atom": 13.61, "magnetic_order": "none", "formation_energy_with_spin_orbit_eV_per_atom": -0.47, "band_gap_with_spin_orbit_eV": 2.78, "least_direct_gap_with_spin_orbit_eV": 2.78, "covalent_groups_of_non_metals_per_formula_unit": {"CO": 5, "C2H3N": 1}, "dimensions_of_bonding": 0, "is_polar": false, "nearest_neighbours_Å": {"C–H": 1.09, "C–O": 1.14, "C–N": 1.15, "W–C": 1.98}, "neighbours": {"W": "5 C at 1.98 to 2.06 Å and 1 N at 2.16 Å [WC₅N octahedron]", "C1, C2, C3, C5 and C6": "1 O at 1.14 to 1.16 Å and 1 W at 1.98 to 2.06 Å (O–C–W 176 to 180°)", "C4": "3 H at 1.09 Å and 1 C at 1.44 Å", "C7": "1 N at 1.15 Å and 1 C at 1.44 Å (N–C–C 179°)", "O1, O2, O3, O4 and O5": "1 C at 1.14 to 1.16 Å", "N": "1 C at 1.15 Å and 1 W at 2.16 Å (C–N–W 178°)", "H1, H2 and H3": "1 C at 1.09 Å"}, "lowest_mixture_of_other_formulas": [{"formula": "C", "share_of_atoms": 0.353}, {"formula": "NH4HCO3", "space_group": "Pccn", "share_of_atoms": 0.294, "formation_energy_eV_per_atom": -0.965, "structure_is_from": "the Materials Project"}, {"formula": "WO3", "space_group": "P-1", "share_of_atoms": 0.235, "formation_energy_eV_per_atom": -2.332, "structure_is_from": "the Materials Project"}, {"formula": "C3H3O3N3", "space_group": "C2/c", "share_of_atoms": 0.118, "formation_energy_eV_per_atom": -0.711, "structure_is_from": "the Materials Project"}], "energy_above_that_mixture_meV_per_atom": 441}, "structure": {"cell": {"a": 5.501, "b": 13.233, "c": 13.007, "beta": 102.12}, "sites": [["W", "4e", 0.1724, 0.1246, 0.2989], ["C", "4e", 0.0208, 0.1196, 0.4302], ["C", "4e", 0.0692, 0.5223, 0.2704], ["C", "4e", 0.0694, 0.7362, 0.2615], ["C", "4e", 0.2321, 0.6312, 0.5436], ["C", "4e", 0.3117, 0.1295, 0.1667], ["C", "4e", 0.4193, 0.0126, 0.3604], ["C", "4e", 0.4156, 0.7045, 0.5896], ["O", "4e", 0.0703, 0.6172, -0.0017], ["O", "4e", 0.2103, 0.0367, 0.814], ["O", "4e", 0.2112, 0.7029, 0.7971], ["O", "4e", 0.3775, 0.1296, 0.0882], ["O", "4e", 0.4439, 0.05, 0.6058], ["N", "4e", 0.4398, 0.2361, 0.3732], ["H", "4e", 0.0761, 0.6323, 0.5835], ["H", "4e", 0.165, 0.6485, 0.4604], ["H", "4e", 0.3162, 0.5561, 0.5504]], "relaxed_in": "r²SCAN+rVV10", "before_relaxation": {"source": "a measured one from the Crystallography Open Database", "space_group": "P2_1/c", "cell": {"a": 5.649, "b": 13.623, "c": 12.941, "beta": 103.4}, "sites": [["W", "4e", 0.1662, 0.124, 0.2933], ["C", "4e", 0.0254, 0.1203, 0.4262], ["C", "4e", 0.073, 0.5241, 0.2748], ["C", "4e", 0.0728, 0.7309, 0.2697], ["C", "4e", 0.2519, 0.6302, 0.5584], ["C", "4e", 0.2953, 0.1289, 0.16], ["C", "4e", 0.4101, 0.0153, 0.3553], ["C", "4e", 0.4306, 0.7052, 0.5996], ["O", "4e", 0.0573, 0.6182, 0.0015], ["O", "4e", 0.2117, 0.0344, 0.8167], ["O", "4e", 0.2155, 0.7108, 0.8078], ["O", "4e", 0.3574, 0.1294, 0.082], ["O", "4e", 0.4575, 0.0463, 0.611], ["N", "4e", 0.4312, 0.2352, 0.3667], ["H", "4e", 0.113, 0.6371, 0.5913], ["H", "4e", 0.1964, 0.6377, 0.4812], ["H", "4e", 0.3255, 0.5653, 0.5748]]}}, "measured": ["Measured at 100 K: a = 5.649 Å, b = 13.623 Å, c = 12.941 Å and β = 103.40° (Strasser et al., Acta Crystallographica E, 2011; COD 2230293). The relaxed volume is 4.4% smaller. In the measured cell, the relaxed fractional coordinates put every atom but H within 0.20 Å of its measured place, and every H within 0.34 Å. A measured place of H is often rough, above all where it was found with X-rays, which hardly see H and put it too near the atom that it is bonded to."], "notes_on_the_results": {"notes": ["The strongest bonds, judged by their lengths, form separate WC₇O₅NH₃ groups, and the shortest contact between those is O–H at 2.51 Å. Between atoms other than H it is O–O at 2.88 Å.", "No moments survive from a start with parallel spins.", "The band gap is direct, at the zone-boundary point k = (0.5, 0, 0). Here k is in the reciprocal axes of the conventional cell."]}, "run_times": {"relaxation_and_ground_state": ["The learned potential PET-MAD, first guess at the structure, which DFT may not use (68 atoms): 37 s on 4 vCPUs (AMD EPYC).", "r²SCAN+rVV10 single point, 3 runs (68 atoms): from 17 s (8 k-points) to 29 s (12 k-points, spin-polarised) on 16 vCPUs (Intel Xeon), summing to 68 s.", "r²SCAN+rVV10 relaxation, 5 runs (68 atoms): from 25 s (12 k-points, 8 steps) to 1.9 min (12 k-points, 13 steps) on 16 vCPUs, summing to 4.4 min.", "r²SCAN+rVV10 single point with band energies, 2 runs (68 atoms, 12 k-points): 13 s (bands at 5 k-points) and 40 s (bands at 40 k-points) on 16 vCPUs (Intel Xeon).", "r²SCAN+rVV10+SOC single point with band energies (68 atoms, 8 k-points, bands at 12 k-points): 59 s on 16 vCPUs (Intel Xeon).", "Together these used 2.0 vCPU-hours."]}}